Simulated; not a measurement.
{"formula": "MgNi2O4", "space_group": "Pnma", "property": "relaxed structure and formation energy", "method": {"name": "r²SCAN+U (U = 2.4 eV on Ni)", "program": "dft", "known_error": "On oxides and halides with a U in our tests, it missed measured formation enthalpies by 0.03 eV per atom and volumes by 1% on average. Its competing phases and elements may have used any of our builds. Put on one zero, their energies agreed within 0.13 meV per atom in nine of ten, but about one magnetic run in fifty ended in another state."}, "notes": ["A learned potential took the relaxation's first steps, and DFT finished it. No distortion of lower symmetry was looked for, except any that an order of spins or orbitals brings, so the crystal may be unstable against one.", "The hull is built from a list of measured and predicted phases of these elements, in the same method. Most of those were relaxed by a learned potential and then loosely by DFT, which in a few left the potential's cell as it was.", "The energies of the metals with a U, and of O₂, F₂ and Cl₂, each have a shift that is fitted to measured formation enthalpies.", "The states at the Fermi level are averaged over about 0.1 eV.", "A label such as Ni1 counts that element's sites, in the structure's order.", "The formation energy is relative to hcp Mg, Ni's fitted energy and O₂'s fitted energy.", "r²SCAN+U can choose the wrong magnetic order, or give one to a crystal that really has none."], "caution": "Some of these results are doubtful; see the notes after them.", "structure": {"cell": {"a": 8.65, "b": 2.868, "c": 10.069}, "sites": [["Mg", "4c", 0.2494, 0.25, 0.1611], ["Ni", "4c", 0.0618, 0.25, 0.385], ["Ni", "4c", 0.0837, 0.25, 0.8991], ["O", "4c", 0.0964, 0.25, 0.5743], ["O", "4c", 0.2846, 0.25, 0.822], ["O", "4c", 0.381, 0.25, 0.531], ["O", "4c", 0.4752, 0.25, 0.2871]], "relaxed_in": "r²SCAN+U (U = 2.4 eV on Ni)", "before_relaxation": {"source": "a calculated one from the Materials Project", "space_group": "Pnma", "cell": {"a": 8.66, "b": 2.897, "c": 10.187}, "sites": [["Mg", "4c", 0.2445, 0.25, 0.1608], ["Ni", "4c", 0.0606, 0.25, 0.3847], ["Ni", "4c", 0.0861, 0.25, 0.9], ["O", "4c", 0.0957, 0.25, 0.5748], ["O", "4c", 0.2886, 0.25, 0.8227], ["O", "4c", 0.3787, 0.25, 0.5325], ["O", "4c", 0.4728, 0.25, 0.2874]]}}, "values": {"formation_energy_eV_per_atom": -1.515, "energy_above_hull_meV_per_atom": 84, "band_gap_eV": 0.0, "states_at_fermi_level_per_eV_per_atom": 0.15, "unenhanced_sommerfeld_coefficient_mJ_per_K2_per_mol_of_atoms": 0.35, "density_g_per_cm3": 5.47, "volume_Å3_per_atom": 8.92, "magnetic_order": "ferromagnetic", "kind_of_order_is_decided_in_this_method": true, "net_moment_μB_per_formula_unit": 2.0, "dimensions_of_bonding": 3, "is_polar": false, "nearest_neighbours_Å": {"Ni–O": 1.89, "Mg–O": 2.14}, "neighbours": {"Mg": "8 O at 2.14 to 2.43 Å", "Ni1": "6 O at 1.89 to 2.06 Å [NiO₆ octahedron, angles 85 to 102°]", "Ni2": "6 O (3 at 1.89, 1 at 1.90 and 2 at 1.98 Å) [NiO₆ octahedron, angles 84 to 98°]", "O1 and O2": "3 Ni at 1.90 to 2.06 Å and 2 Mg at 2.14 to 2.18 Å", "O3": "3 Ni (1 at 1.89 and 2 at 1.98 Å) and 2 Mg at 2.25 Å", "O4": "3 Ni at 1.89 Å and 2 Mg at 2.33 and 2.43 Å"}, "shortest_distances_of_other_pairs_Å": {"Mg–Ni": 2.74, "Mg–Mg": 2.87, "Ni–Ni": 2.87}, "lowest_mixture_of_other_formulas": [{"formula": "Mg4Ni3O8", "space_group": "I4/mmm", "share_of_atoms": 0.536, "formation_energy_eV_per_atom": -2.152, "structure_is_from": "our own calculations"}, {"formula": "Ni7O8", "space_group": "Fm-3m", "share_of_atoms": 0.383, "formation_energy_eV_per_atom": -1.166, "structure_is_from": "our own calculations"}, {"formula": "O2", "share_of_atoms": 0.082}], "energy_above_that_mixture_meV_per_atom": 84}, "notes_on_the_results": {"notes": ["Through its 8 O, Mg shares faces with 2 Mg and 2 Ni, edges with 5 Ni, and corners with 2 Mg and 8 Ni. Through its 6 O, Ni1 shares faces with 2 Mg, edges with 4 Ni, and corners with 6 Mg and 4 Ni (Ni–O–Ni 118 to 131°). Through its 6 O, Ni2 shares edges with 5 Mg and 4 Ni, and corners with 2 Mg and 4 Ni (Ni–O–Ni 118 to 131°).", "Another structure of this formula, one from our own calculations in space group Imma, lies 80 meV per atom below the crystal. That structure has a formation energy of −1.596 eV per atom and 10.0 Å³ per atom, and is listed with 14 atoms in its primitive cell. On its own mesh of k-points, that structure's gap is 1.2 eV in r²SCAN+U (a full calculation may find another magnetic order, and a gap that differs by about 1 eV).", "Occupations of the d shells' natural orbitals, out of 1 for each spin, with U = 2.4 eV on Ni: Ni1, majority 1.00, 0.99 × 2, 0.97, 0.81 and minority 1.00 × 2, 0.99, 0.25, 0.20; Ni2, majority 1.00, 0.99 × 2, 0.85, 0.72 and minority 1.00 × 3, 0.34, 0.27.", "The electrons with a U may settle in several states, and this is the lowest that a search found in this cell.", "The crystal comes out as a metal with its U, which suits insulators: a U favours moments, and an order of charges or orbitals that would open a gap can be missed."]}, "run_times": {"relaxation_and_ground_state": ["The learned potential PET-OMat, first guess at the structure, which DFT may not use (28 atoms): 11 s on 4 vCPUs (AMD EPYC).", "r²SCAN+U single point, 11 runs (28 atoms): from 18 s (24 k-points, spin-polarised, light settings) to 93 s (40 k-points, spin-polarised) on 4 vCPUs (Intel Xeon), summing to 8.6 min.", "r²SCAN+U single point, 26 runs (spin-polarised): from 10 s (28 atoms, 108 k-points, light settings) to 2.2 min (56 atoms, 192 k-points) on 16 vCPUs, summing to 17 min.", "r²SCAN+U search for the lowest filling of the orbitals, 3 runs (28 atoms, 12 k-points, spin-polarised, light settings): 52 s to 1.9 min each on 4 vCPUs (Intel Xeon), summing to 3.8 min.", "r²SCAN+U relaxation, 4 runs (spin-polarised): from 65 s (28 atoms, 162 k-points, 8 steps) to 1.9 min (28 atoms, 162 k-points, 6 steps) on 16 vCPUs (Intel Xeon), summing to 6.1 min.", "r²SCAN+U single point with band energies, 2 runs (28 atoms, 384 k-points, spin-polarised): 54 s (bands at 21 k-points) and 3.1 min (bands at 179 k-points) on 16 vCPUs (Intel Xeon).", "Together these used 8.0 vCPU-hours."]}}